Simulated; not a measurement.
{"formula": "Li4I3Br", "space_group": "Pmn2_1", "property": "refractive index and optical absorption", "method": {"name": "r²SCAN with spin–orbit coupling, by independent particles, with the shift that would give HSE06's gap without the coupling, and without excitons, local fields or phonons", "program": "dft", "known_error": "In our tests it missed 15 measured gaps of compounds of Tl, Pb or Bi by 0.4 eV on average, mostly too low, and eight refractive indices were 4% too high."}, "notes": ["Each transition is smeared by 0.1 eV, which limits how well an onset is placed.", "The onsets rest on HSE06's gap, which is too narrow in such halides, and leave out excitons, which lower a real edge and so take back part of that error. In our tests on five, that gap lay from 1.5 eV under the measured edge of absorption to 0.3 above it.", "The remaining notes are on the crystal's structure and ground state.", "The gap of a halide in r²SCAN+rVV10 is typically 25 to 35% too narrow, by our tests.", "With spin–orbit coupling a gap in r²SCAN+rVV10 is usually too narrow, so it needn't be nearer the real one than the gap without."], "structure": {"cell": {"a": 8.819, "b": 7.637, "c": 7.138}, "sites": [["Li", "2a", 0, 0.1438, 0], ["Li", "2a", 0, 0.8281, 0.4668], ["Li", "4b", 0.2365, 0.6753, 0.0006], ["I", "2a", 0, 0.1602, 0.6139], ["I", "4b", 0.2491, 0.3315, 0.1146], ["Br", "2a", 0, 0.8305, 0.1135]], "relaxed_in": "r²SCAN+rVV10", "starting_structure": "a calculated one from the Alexandria database"}, "values": {"refractive_index_at_long_wavelengths": 1.78, "electronic_permittivity": 3.18, "refractive_index_at_589_nm": 1.82, "refractive_index_at_589_nm_by_polarisation": {"along a": 1.82, "along b": 1.82, "along c": 1.83}, "birefringence_at_long_wavelengths": 0.007, "birefringence_at_589_nm": 0.009, "abbe_number": 29, "onset_of_direct_absorption_at_1_per_μm_eV": 5.24, "onset_above_band_gap_eV": 0.03, "onset_of_direct_absorption_at_10_per_μm_eV": 6.15, "direct_absorption_at_589_nm_per_μm": 0, "efficiency_of_an_ideal_solar_cell_0.5_μm_thick_by_direct_absorption_percent": 0.0}, "ground_state": {"method": "r²SCAN+rVV10", "program": "dft", "energy_above_hull_meV_per_atom": 7, "magnetic_order": "none"}, "notes_on_the_results": {"notes": ["Every transition is moved up by 0.37 eV, which without the coupling would make the least direct gap 5.53 eV, as in HSE06. The coupling narrows r²SCAN's least direct gap by 0.31 eV, to 4.85 eV, which the shift makes 5.22 eV. It narrows r²SCAN's band gap by 0.31 eV, and the same change turns the 5.53 eV in HSE06 into 5.22 eV.", "The polarisations' onsets lie close together: their spread, from where one reaches 1 per μm to where all do, is 0.01 eV.", "Up to 12 eV, the mean ε₂, smoothed by 0.1 eV, has a peak of 6.9 at 8.5 eV.", "Without the coupling, by the same functional and shift, absorption would reach 1 per μm at 5.53 eV, which is at its band gap of 5.53 eV; the index at 589 nm would be 1.82; the Abbe number would be 29.8; a film's efficiency would be 0.0%."]}, "run_times": {"this_property": ["r²SCAN single point, 2 runs (16 atoms): 18 s (24 k-points) and 42 s (96 k-points) on 4 vCPUs (Intel Xeon).", "r²SCAN single point with band energies (16 atoms, 24 k-points, bands at 57 k-points): 17 s on 16 vCPUs (Intel Xeon).", "r²SCAN single point with band energies (16 atoms, 24 k-points, bands at 4 k-points): 23 s on 4 vCPUs (Intel Xeon).", "HSE06 single point with band energies (16 atoms, 3×3×3 k-mesh, bands at 8 k-points): 38 s on 16 vCPUs (Intel Xeon).", "r²SCAN+SOC single point with band energies (16 atoms, 24 k-points, with a search for the band edges over many further k-points): 16 s on 16 vCPUs (AMD EPYC).", "r²SCAN+SOC single point with independent-particle optics (16 atoms, 36 k-points, 972-point k-mesh for the optics, 310 bands): 29 min on 16 vCPUs (Intel Xeon).", "r²SCAN single point with independent-particle optics (16 atoms, 36 k-points, 972-point k-mesh for the optics, 155 bands): 78 s on 16 vCPUs (AMD EPYC).", "r²SCAN single point with independent-particle optics (16 atoms, 36 k-points, 18-point k-mesh for the optics, 155 bands, k·p interpolation between the k-points): 2.9 min on 4 vCPUs (Intel Xeon).", "Together these used 8.7 vCPU-hours."]}}